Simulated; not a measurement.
{"formula": "BiMg2RhO6", "space_group": "R3", "property": "spontaneous polarisation and its reversal", "method": {"name": "r²SCAN, by the Berry phase along a path from a relaxed non-polar structure, at 0 K", "program": "The DFT code, with our own scripts for that structure, the path, the branch and the barrier", "known_error": "The error of these figures isn't known, since our tests against measurement counted no such run."}, "notes": ["The search went on to far references, which take a large shear, or a shift of over 1.2 Å for some atom or 0.56 Å as a root mean square.", "Of five far references that were found, DFT was given only the two that a learned potential, PET-OMat, chose after relaxing each itself. No value here is the potential's.", "References were sought only in the crystal's primitive cell. An antipolar order that needs a larger cell wasn't tried, and could lie far lower, even below the crystal.", "Where a cation has a lone pair, as Pb, Bi and Sn can, r²SCAN can greatly overstate the polar distortion, as it did in PbTiO₃ and Sn₂P₂S₆.", "Spin–orbit coupling, which the path leaves out, may narrow the gap along it, and if it closes the gap the polarisation doesn't hold."], "caution": "Some of these results are doubtful; see the notes after them.", "values": {"spontaneous_polarisation_μC_per_cm2": null, "switching_barrier_upper_bound_meV_per_atom": null, "polar_well_depth_upper_bound_meV_per_atom": null, "ideal_switching_field_upper_bound_MV_per_cm": null}, "structure": {"cell": {"a": 5.263, "c": 14.082}, "sites": [["Bi", "3a", 0, 0, 0], ["Mg", "3a", 0, 0, 0.207], ["Mg", "3a", 0, 0, 0.7147], ["Rh", "3a", 0, 0, 0.5099], ["O", "9b", 0.0085, 0.6958, 0.1076], ["O", "9b", 0.0519, 0.3679, 0.271]], "relaxed_in": "r²SCAN", "starting_structure": "a calculated one from the Alexandria database"}, "ground_state": {"method": "r²SCAN", "program": "dft", "energy_above_hull_meV_per_atom": 63, "magnetic_order": "none"}, "notes_on_the_results": {"notes": ["This run failed a check, so its figures are only in these notes, as calculated, and aren't given as values. In r²SCAN the crystal's own gap is only 0.14 eV, under our limit of 0.15 eV, below which a Berry phase may not be converged.", "The polarisation came out as 67.5 μC/cm², along −c. The polarisation is the change from the reference, a non-polar structure halfway to the reversed crystal, on the one branch that the Berry phase follows over 7 points of a path from there to the crystal, which are interpolated and not relaxed. It is the charge that this route carries, and one that moves other atoms, or turns whole molecules, can give another size or the opposite sign.", "Relaxed with its symmetry held, the reference has space group R-3, and came out 51.8 meV per atom above the crystal.", "With its own axes and origin, it has a = 5.211 Å and c = 15.1 Å, with Bi at 3a (0, 0, 0), Mg at 6c (0, 0, 0.1947), Rh at 3b (0, 0, 0.5) and O at 18f (0.014, 0.3691, 0.7625).", "From the reference to the crystal, the crystal's sites move along the polarisation by Bi +0.32, Mg1 +0.15, Mg2 +1.59, Rh +0.18, O1 +0.15 and O2 −0.15 Å, measured from the mean of the O atoms.", "Barrier to reversal: at most 121 meV per atom, at 48% of the way from the crystal to the reference. The points between the two are interpolated and not relaxed, so the hump may be far smaller or absent on a better path, and another route could be easier. Without the hump, the barrier would be the reference's own height.", "Ideal switching field: at most 84.2 MV/cm, from the path's steepest slope of the energy against the polarisation, with the whole crystal turning over at once. Real crystals switch at far lower fields, by moving the walls between domains, if they don't break down first.", "The path has a gap at every point that was calculated, and the reference's is 0.37 eV.", "Another reference, in space group R32, lies 408 meV per atom above the crystal. It gives no polarisation, since it has no gap, or nearly none, in r²SCAN (whose gaps are usually too narrow).", "A far one, in space group R32, lies 313 meV per atom above the crystal. It gives no polarisation, since it has no gap, or nearly none, in r²SCAN (whose gaps are usually too narrow).", "The remaining notes are on the crystal's structure and ground state.", "In r²SCAN, a gap as narrow as this crystal's is often half the real one, or less."]}, "run_times": {"this_property": ["r²SCAN relaxation, 8 runs (10 atoms): from 6 s (196 k-points, 2 steps) to 28 s (880 k-points, 4 steps) on 16 vCPUs (AMD EPYC), summing to 2.0 min.", "r²SCAN relaxation, 2 runs (10 atoms, 196 k-points): 26 s (7 steps) and 30 s (11 steps) on 4 vCPUs (AMD EPYC).", "r²SCAN single point, 3 runs (10 atoms): from 13 s (7×7×7 k-mesh) to 26 s (9×9×9 k-mesh) on 4 vCPUs (AMD EPYC), summing to 56 s.", "r²SCAN single point (10 atoms, 880 k-points): 18 s on 16 vCPUs (AMD EPYC).", "r²SCAN single point with band energies (10 atoms, 200 k-points, bands at 173 k-points): 9 s on 16 vCPUs (AMD EPYC).", "r²SCAN single point with band energies (10 atoms, 200 k-points, bands at 25 k-points): 12 s on 4 vCPUs (AMD EPYC).", "r²SCAN single point with Berry-phase polarisation, 7 runs (10 atoms, 9×9×9 k-mesh): 16 to 24 s each on 4 vCPUs (AMD EPYC), summing to 2.5 min.", "The learned potential PET-OMat, screening of polarisation-switching paths (10 atoms, 5 paths): 16 s on 4 vCPUs (Intel Xeon).", "Together these used 59 vCPU-minutes."]}}